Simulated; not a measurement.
{"formula": "Sc3Al3C2O5", "space_group": "P6_3/mmc", "property": "relaxed structure and formation energy", "method": {"name": "r²SCAN", "program": "dft", "known_error": "On oxides and halides in our tests, it missed measured formation enthalpies by 0.07 eV per atom and volumes by 1% on average. Its competing phases and elements may have used one too. Put on one zero, their energies agreed within 0.13 meV per atom in nine of ten, but about one magnetic run in fifty ended in another state."}, "notes": ["A learned potential took the relaxation's first steps, and DFT finished it. No distortion of lower symmetry was looked for, except any that an order of spins or orbitals brings, so the crystal may be unstable against one.", "The hull is built from a list of measured and predicted phases of these elements, in the same method. Most of those were relaxed by a learned potential and then loosely by DFT, which in a few left the potential's cell as it was.", "In our tests the cohesive energies of 22 transition metals missed by 0.4 eV per atom on average, and a compound carries its elements' errors in proportion.", "A label such as Sc1 counts that element's sites, in the structure's order.", "Our list of phases has no other structure of this formula, so none was compared.", "The relaxed crystal is itself among the listed phases, one from the Materials Project."], "caution": "Some of these results are doubtful; see the notes after them.", "values": {"formation_energy_eV_per_atom": -2.546, "energy_above_hull_meV_per_atom": 20, "cohesive_energy_eV_per_atom": 6.57, "band_gap_eV": 0.64, "gap_is_direct": false, "least_direct_gap_eV": 1.37, "density_g_per_cm3": 3.68, "volume_Å3_per_atom": 11.12, "magnetic_order": "none", "dimensions_of_bonding": 3, "is_polar": false, "nearest_neighbours_Å": {"Al–O": 1.84, "Al–C": 2.01, "Sc–O": 2.13, "Sc–C": 2.38}, "neighbours": {"Sc1": "6 C at 2.38 Å and 6 Al at 2.88 Å [ScC₆ octahedron, angles 86 to 94°]", "Sc2": "6 O at 2.13 Å [ScO₆ octahedron, angles 80 to 100°; 1 more O at 2.85 Å]", "Al1": "5 O (2 at 1.85 and 3 at 1.88 Å) [AlO₅ trigonal bipyramid]", "Al2": "1 O at 1.84 Å, 3 C at 2.01 Å and 3 Sc at 2.88 Å [AlOC₃ tetrahedron]", "C": "3 Al at 2.01 Å and 3 Sc at 2.38 Å", "O1": "3 Al at 1.88 Å", "O2 and O3": "1 Al at 1.84 to 1.85 Å and 3 Sc at 2.13 Å"}, "shortest_distances_of_other_pairs_Å": {"Sc–Sc": 3.25, "Al–Al": 3.25}, "lowest_mixture_of_other_formulas": [{"formula": "ScAlCO", "space_group": "P6_3mc", "share_of_atoms": 0.615, "formation_energy_eV_per_atom": -1.93, "structure_is_from": "the Materials Project"}, {"formula": "Sc3AlO6", "space_group": "R-3", "share_of_atoms": 0.256, "formation_energy_eV_per_atom": -3.721, "structure_is_from": "Alexandria"}, {"formula": "Al2O3", "space_group": "R-3c", "share_of_atoms": 0.128, "formation_energy_eV_per_atom": -3.308, "structure_is_from": "the Materials Project"}], "energy_above_that_mixture_meV_per_atom": 20}, "structure": {"cell": {"a": 3.253, "c": 31.527}, "sites": [["Sc", "2a", 0, 0, 0], ["Sc", "4f", "1/3", "2/3", 0.1596], ["Al", "2b", 0, 0, 0.25], ["Al", "4f", "1/3", "2/3", 0.5692], ["C", "4f", "1/3", "2/3", 0.0464], ["O", "2c", "1/3", "2/3", 0.25], ["O", "4e", 0, 0, 0.1912], ["O", "4f", "1/3", "2/3", 0.6277]], "relaxed_in": "r²SCAN", "before_relaxation": {"source": "a calculated one from the Materials Project", "space_group": "P6_3/mmc", "cell": {"a": 3.257, "c": 31.542}, "sites": [["Sc", "2a", 0, 0, 0], ["Sc", "4f", "1/3", "2/3", 0.1596], ["Al", "2b", 0, 0, 0.25], ["Al", "4f", "1/3", "2/3", 0.5692], ["C", "4f", "1/3", "2/3", 0.0465], ["O", "2c", "1/3", "2/3", 0.25], ["O", "4e", 0, 0, 0.1913], ["O", "4f", "1/3", "2/3", 0.6275]]}}, "notes_on_the_results": {"notes": ["With a gap as narrow as this crystal's, r²SCAN can put the wrong valley lowest, as it does in Ge.", "Through its 6 C, Sc1 shares edges with 6 Sc and 6 Al, and corners with 6 Al. Through its 6 O, Sc2 shares edges with 6 Sc, and corners with 6 Al. Through its 5 O, Al1 shares corners with 6 Sc and 6 Al (Al–O–Al 120°). Through its 3 C and 1 O, Al2 shares edges with 3 Sc, and corners with 6 Sc and 6 Al (Al–C–Al 108°).", "The formation energy is relative to hcp Sc (ferromagnetic in r²SCAN, unlike the real metal; the moments lower that metal by about 40 meV per Sc atom), fcc Al, graphite and O₂ molecules.", "No moments survive from a start with parallel spins.", "The band gap is indirect, from Γ to M. The least direct gap lies at Γ.", "At its size, the gap in r²SCAN is typically 20 to 40% too narrow, by our tests, and can be under half the real one."]}, "run_times": {"relaxation_and_ground_state": ["The learned potential PET-MAD, first guess at the structure, which DFT may not use (26 atoms): 9 s on 4 vCPUs (AMD EPYC).", "r²SCAN single point (26 atoms, 49 k-points, spin-polarised): 15 s on 4 vCPUs (AMD EPYC).", "r²SCAN single point (26 atoms, 288 k-points): 9 s on 16 vCPUs (AMD EPYC).", "r²SCAN relaxation (26 atoms, 81 k-points, 5 steps): 11 s on 16 vCPUs (AMD EPYC).", "r²SCAN single point with band energies (26 atoms, 100 k-points, bands at 64 k-points): 10 s on 16 vCPUs (AMD EPYC).", "r²SCAN single point with band energies (26 atoms, 100 k-points, bands at 8 k-points): 17 s on 4 vCPUs (AMD EPYC).", "Together these used 11 vCPU-minutes."]}}